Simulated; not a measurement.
{"property": "adsorption energy", "adsorbate": "HBr", "adsorbate_name": "hydrogen bromide", "adsorbate_formula": "HBr", "surface": "a free monolayer of MoS₂", "series": ["Adsorption of the hydrides of Ge, As, Se and Br on a free monolayer of MoS₂, changing the element", "Adsorption of the hydrogen halides on a free monolayer of MoS₂, changing the halogen", "Adsorption of HBr on layered materials, changing the material"], "definition": "The energy of the slab with one adsorbate, less those of the relaxed clean slab and the free adsorbate, so that a negative one means binding. It has no zero-point, thermal or spin–orbit term.", "method": "Plane-wave PAW DFT, with a dipole correction and Gaussian smearing of 0.01 eV, extrapolated to none. r²SCAN+rVV10 relaxed the slabs at a cutoff of 570 eV with a shifted 2×2 mesh. rev-vdW-DF2, RPBE-D3, HSE06-D3 and ωB97M-V are self-consistent single points on those structures, at 510 eV (570 for ωB97M-V). D3 is the dftd3 library's, with zero damping for RPBE and Becke–Johnson damping for HSE06. The free adsorbate is in a box, at Γ. The DFT code's cutoffs are the middle of a smooth edge, and its single points have its search for lower electronic states. The slab's runs have no spin, and that with the adsorbate was tested for a magnetic state.", "slab": "The sheet has the bulk crystal's lattice, and one atom is held so that it can't drift. Its cell has 32 S and 16 Mo, and one adsorbate on one side, which is 0.72 per nm².", "search": "The learned potential PET-MAD with D3 proposed poses from 80 starts and 24 further moves. DFT took a few steps in 10 trials, and went on to relax 4. The search was for the whole molecule, and didn't look for its reactions, whose products may lie much lower. Starts were put in contact, so a barrier may lie between the gas and a structure here.", "known_errors": "Against 9 measured energies of hydrocarbons, N₂ and CO on graphite or graphene, r²SCAN+rVV10 passed our check. It missed them by 0.01 eV on average (3% of their mean), and changes between like cases by 0.02 eV (7%). The other methods' errors in the energies were 6% in rev-vdW-DF2 and 6% in RPBE-D3. None of those adsorbates had Br, so this case counts as unchecked. In 76 adsorptions of molecules on silicon and, less often, its oxide and nitride, mostly weak ones, the mean differences from our values corrected to CCSD(T) were 8% (0.05 eV) for r²SCAN+rVV10, 10% for rev-vdW-DF2, 12% for ωB97M-V, 15% for RPBE-D3 and 17% for HSE06-D3. In 70 random cases, two searches that were at least as thorough as this one differed by over 0.05 eV in five (by up to 1.2 eV, or about 50%), and in a sixth only one of them found a minimum with the molecule whole. So a lower structure is missed in a few per cent or more. In 25 cases, 1.3 to 2 times the area moved the energy by 0.02 eV on average (1%), and 0.19 at most. In 27 cases on nine crystalline faces, a slab half as thick again moved it by 0.01 eV on average (1%) and 0.08 at most, but on rutile TiO₂(110) the thickness moved it by up to 0.3 eV (12%).", "adsorption_energy_eV": {"r²SCAN+rVV10": -0.17, "rev-vdW-DF2": -0.18, "RPBE-D3": -0.21, "HSE06-D3": -0.28, "ωB97M-V": -0.18}, "agreement": "The 5 functionals agree on the sign. They span 0.11 eV, or 65% of r²SCAN+rVV10's value.", "in_r²SCAN+rVV10": {"geometry": {"about": "A bond here is a distance within 0.4 Å of the sum of two covalent radii, or 0.3 Å with H.", "binding": "No atom of it is within bonding distance of the surface. It donates 1 hydrogen bond.", "hydrogen_bonds_ang": [{"adsorbate Br–H···S": 2.45}], "height_of_its_lowest_Br_over_the_outermost_S_ang": 3.46, "its_most_changed_bonds_free_and_adsorbed_ang": {"Br–H": [[1.418, 1.428]]}, "largest_move_in_the_slab_but_for_H_ang": {"S": 0.01}, "shortest_distance_to_its_periodic_images_ang": 12.04}, "parts_of_the_energy_eV": {"straining_the_slab": 0.0, "straining_the_adsorbate": 0.0, "joining_the_two_in_those_shapes": -0.17}, "rVV10's_term_within_the_whole_eV": -0.11, "bader_charges_e": {"net_on_the_adsorbate's_atoms": -0.02, "at_its_closest_bonds_before_and_after": {"adsorbate H": [0.13, 0.15], "surface S (which had bonds to 3 Mo)": [-0.66, -0.69]}}, "dipole_of_the_free_adsorbate_debye": 0.83, "shift_of_the_vacuum_level_on_adsorption_eV": 0.22, "vibrations": {"about": "Harmonic and unscaled. The slab is fixed. Modes against the surface are rough, and those under 100 cm⁻¹ aren't listed.", "free_per_cm": [2640], "adsorbed_per_cm": [2487, 224, 202], "change_of_zero_point_energy_on_adsorption_eV": 0.02}, "other_relaxed_structures": [{"binding": "No atom of it is within bonding distance of the surface, and it has no ordinary hydrogen bond.", "energy_from_the_same_zero_eV": -0.15}], "structure": {"about": "In Å, from the slab's nearest atom, with z along the outward normal.", "cell_ang": [[12.693, 0.0, 0.0], [-6.346, 10.992, 0.0], [0.0, 0.0, 20.0]], "adsorbate": ["Br 1.45 0.86 3.46", "H 0.75 0.44 2.29"], "nearest_atoms_of_the_slab": ["S 0.00 0.00 0.00", "S 1.59 2.75 0.01", "S 3.18 0.00 0.01", "Mo 1.59 0.92 -1.55", "S -1.59 2.75 0.01", "S 1.59 -2.75 0.01", "Mo -1.59 0.92 -1.55", "Mo 0.00 -1.84 -1.55", "S -3.17 0.00 0.01", "S -1.59 -2.75 0.01"]}}, "orbital_levels_from_the_vacuum_eV": {"about": "A thin slab's edges differ from a thick crystal's, and may be those of either face. An empty level within 1.2 eV of the vacuum is left out.", "r²SCAN+rVV10": {"clean_slab_over_the_whole_zone": {"highest_filled": -6.16, "lowest_empty": -4.4}, "free_adsorbate": {"highest_filled": -7.74}, "clean_slab_on_the_mesh": {"highest_filled": -6.19, "lowest_empty": -4.34}, "with_the_adsorbate_on_the_mesh": {"highest_filled": -6.4, "lowest_empty": -4.56, "shares_of_those_on_the_adsorbate": [0.01, 0.0]}}, "HSE06": {"clean_slab_over_the_whole_zone": {"highest_filled": -6.38, "lowest_empty": -4.23}, "free_adsorbate": {"highest_filled": -8.37}, "clean_slab_on_the_mesh": {"highest_filled": -6.44, "lowest_empty": -4.16}, "with_the_adsorbate_on_the_mesh": {"highest_filled": -6.67, "lowest_empty": -4.39, "shares_of_those_on_the_adsorbate": [0.0, 0.0]}}}, "runs_below": "They are those on the slab with its adsorbate, and any that ran out of memory. The references' had like inputs, and are left out with their warnings. The first steps were stopped after six on purpose, which the DFT code can call a failure.", "run_times": ["search for poses with the learned potential PET-MAD-S 1.6.0 and D3 (50 atoms): 271 s on 16 vCPUs (AMD EPYC).", "r²SCAN+rVV10 first steps from several poses in the DFT code, 3 runs (50 atoms): 190 to 447 s each on 8 vCPUs (AMD EPYC).", "r²SCAN+rVV10 forces at displaced structures, for vibrations, in the DFT code (50 atoms): 519 s on 8 vCPUs (AMD EPYC).", "r²SCAN+rVV10 single point, 3 runs (50 atoms): 447 to 592 s each on 8 vCPUs (AMD EPYC).", "rev-vdW-DF2 and RPBE single points (50 atoms): 62 s on 8 vCPUs (AMD EPYC).", "HSE06 single point (50 atoms): 18 s on one H200.", "ωB97M-V single point (50 atoms): 29 s on one H200."]}